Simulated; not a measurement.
{"material": "amorphous Hf₇₄Al₁₈La₈ oxide", "nominal_atomic_percent": {"Al": 6.27, "Hf": 25.78, "La": 2.79, "O": 65.16}, "how_its_cells_were_made": "The learned potential PET-MAD-S 1.6 cooled 6 melts of about 100 atoms (starting temperature 4200 to 4500 K) at 92 to 280 K/ps, with its pressure corrected to DFT's, to 45% of their starting temperature, and then to 300 K in a few ps. VASP, in r²SCAN+rVV10 without spin, then relaxed each glass's atoms and volume at 0 K. Springs kept the hot anions from pairing. So fast a quench leaves more disorder than a real glass has, and the composition may really crystallise or unmix.", "cell": "Number 5 of 6. One cell's values scatter about the glass's.", "atoms_in_the_cell": {"Al": 7, "Hf": 26, "La": 3, "O": 67}, "structure": {"method": "A learned potential's quench, last relaxed in r²SCAN+rVV10 by our DFT code.", "cubic_cell_side_angstrom": 10.698, "positions_angstrom": {"Al": [[0.84, 7.46, 10.53], [6.79, 2.44, 5.54], [8.53, 5.75, 1.77], [9.53, 5.41, 9.59], [2.41, 10.16, 3.55], [1.37, 3.0, 9.64], [2.81, 2.22, 1.65]], "Hf": [[4.24, 3.79, 7.43], [3.67, 4.73, 4.11], [4.22, 1.43, 4.47], [8.64, 1.07, 2.56], [0.5, 4.52, 1.83], [6.91, 8.47, 4.3], [6.81, 3.25, 8.98], [1.03, 10.38, 0.82], [3.93, 1.06, 9.7], [5.42, 6.73, 1.99], [9.34, 10.6, 5.53], [7.0, 5.36, 5.37], [0.9, 8.06, 5.57], [5.51, 10.61, 1.46], [3.84, 7.27, 6.07], [10.46, 5.13, 4.88], [10.01, 8.64, 2.79], [6.26, 6.63, 8.94], [9.5, 2.84, 7.24], [0.92, 2.07, 4.92], [3.72, 8.39, 10.06], [5.96, 3.36, 1.92], [1.45, 6.1, 8.05], [9.02, 1.47, 10.27], [2.3, 7.16, 2.81], [8.72, 7.72, 7.07]], "La": [[8.22, 8.75, 10.68], [1.12, 10.48, 8.23], [5.9, 10.11, 7.59]], "O": [[0.02, 1.11, 6.55], [7.22, 6.29, 7.16], [9.55, 2.34, 1.32], [3.5, 10.31, 8.41], [6.46, 1.43, 2.7], [10.41, 8.47, 0.79], [8.28, 1.66, 5.97], [0.28, 7.1, 3.85], [5.35, 8.56, 5.57], [8.68, 4.17, 8.57], [1.84, 0.92, 2.38], [2.43, 0.65, 4.99], [4.15, 10.61, 3.18], [1.75, 3.34, 0.73], [10.53, 6.48, 6.57], [5.25, 2.04, 8.46], [7.76, 0.24, 0.83], [2.17, 6.09, 5.29], [6.53, 6.54, 3.78], [0.46, 3.6, 6.24], [2.37, 6.84, 9.67], [5.65, 7.51, 10.68], [6.4, 3.57, 4.16], [8.46, 7.49, 2.11], [5.69, 10.47, 10.04], [3.51, 3.13, 5.61], [9.48, 5.06, 3.1], [7.78, 9.41, 6.13], [3.21, 5.44, 7.57], [10.57, 2.21, 9.0], [1.67, 9.05, 10.09], [0.67, 3.58, 3.72], [2.87, 2.8, 8.66], [10.08, 10.52, 1.99], [7.98, 6.34, 9.91], [6.4, 3.62, 6.78], [4.09, 6.76, 3.71], [10.24, 9.15, 6.88], [10.39, 7.0, 9.16], [8.43, 7.19, 5.12], [1.04, 6.4, 1.25], [5.7, 1.07, 5.68], [2.17, 5.15, 2.9], [8.37, 9.89, 3.7], [4.91, 5.47, 5.76], [2.62, 8.62, 4.6], [4.72, 7.82, 8.16], [6.91, 5.17, 1.58], [7.48, 8.52, 8.5], [10.09, 10.53, 9.99], [5.46, 4.78, 8.96], [0.62, 4.62, 9.15], [3.68, 2.81, 3.12], [9.93, 1.41, 4.11], [4.62, 4.83, 2.2], [6.08, 8.86, 2.38], [1.89, 1.14, 10.28], [3.65, 10.14, 0.56], [2.13, 8.01, 7.17], [8.79, 4.35, 5.72], [9.64, 5.01, 0.59], [0.18, 9.66, 4.5], [7.02, 2.85, 0.2], [8.04, 1.64, 8.52], [1.55, 9.08, 2.37], [3.59, 7.51, 1.29], [4.45, 1.99, 0.87]]}}, "density": {"method": "The volume that VASP's r²SCAN+rVV10 gave after the learned potential's quench.", "known_error": "It was 4% from the measured density (root mean square) in 45 oxide glasses and dense films.", "g_per_cm3": 8.57}, "thermal_conductivity": {"method": "Calculated by the harmonic theory of Allen and Feldman, in r²SCAN+rVV10 without spin, by our plane-wave PAW DFT code. That relaxed the cell's atoms again at its volume, to 0.003 eV/Å, and found its force constants by perturbation theory, at 500 eV and Γ. They were interpolated to 4×4×4 wavevectors, with the long-ranged forces of the Born charges. A mode's diffusivity sums its couplings to the others by the heat flux, and we gave that sum's delta function a Gaussian's standard deviation of 1.2 meV, which is four spacings of the lower half of the modes. The modes have Bose–Einstein statistics, and the structure is frozen at every temperature. Anharmonicity, the long free paths of sound waves, any electrons' heat and a film's interfaces are left out.", "known_error": "It usually reads low, and it failed its check on films. For about 55 bulk oxide glasses at room temperature, it gave a median 0.8 of the measured value, and 0.65 to 1.1 for eight in ten. About a quarter of those were measured as diffusivities, which we multiplied by our own heat capacities. For 19 oxide and nitride films the median was 0.8 too, but that range was 0.5 to 1.6, and it predicted the changes between one laboratory's films no better than assuming none. In–Zn and In–Ga–Zn oxides read 0.45 to 0.75, and no oxide of Hf or Zr could be checked. Other temperatures are nearly unchecked, and the cold values can be much lower still, as Si₃N₄'s was at 100 K.", "at_300_k_w_per_m_k": 0.854, "along_x_y_and_z_at_300_k_w_per_m_k": [0.844, 0.826, 0.893], "by_temperature_w_per_m_k": {"100 K": 0.396, "150 K": 0.56, "200 K": 0.69, "250 K": 0.785, "300 K": 0.854, "400 K": 0.942, "500 K": 0.99, "600 K": 1.02}}, "dielectric_response": {"method": "Perturbation theory in r²SCAN+rVV10 by our DFT code, on a shifted 2×2×2 mesh, with the ions' part from the harmonic modes at Γ. One soft mode can dominate that part in a cell.", "known_error": "These weren't themselves checked against measurements. In 356 oxide cells both constants were a median 2% above those of a method in VASP, whose static constant erred by about 25% against measured oxides. That one was 1.6 to 1.8 times too high for five of nine films with much La or Zr, and only 0.4 to 0.6 of the four highest measured constants, those of Nb₂O₅, SrTa₂O₆, LaLuO₃ and a bismuth borate.", "electronic_dielectric_constant": 4.25, "static_dielectric_constant": 22.6, "mean_born_charges_e": {"Al": 3.05, "Hf": 4.87, "La": 4.35, "O": -2.4}}, "notes_on_the_results": {"remarks": ["1 of the 6 melts showed Bragg peaks at first, and ended amorphous only when cooled again, faster."]}, "run_times": ["r²SCAN+rVV10 relaxation, perturbation theory with a field and Allen–Feldman sums in our DFT code (103 atoms): 818 s on 16 vCPUs (AMD EPYC)."]}